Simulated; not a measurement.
{"formula": "BaMgBe2F8", "space_group": "C2/m", "property": "relaxed structure and formation energy", "method": {"name": "r²SCAN", "program": "dft", "known_error": "On oxides and halides in our tests, it missed measured formation enthalpies by 0.07 eV per atom and volumes by 1% on average. Its competing phases and elements may have used any of our builds. Put on one zero, their energies agreed within 0.13 meV per atom in nine of ten, but about one magnetic run in fifty ended in another state."}, "notes": ["DFT took every step of the relaxation. No distortion of lower symmetry was looked for, except any that an order of spins or orbitals brings, so the crystal may be unstable against one.", "The hull is built from a list of measured and predicted phases of these elements, in the same method. Most of those were relaxed by a learned potential and then loosely by DFT, which in a few left the potential's cell as it was.", "A label such as F1 counts that element's sites, in the structure's order.", "The formation energy is relative to bcc Ba, hcp Mg, hcp Be and F₂ molecules.", "Our list of phases has no other structure of this formula, so none was compared.", "The gap of a halide in r²SCAN is typically 25 to 35% too narrow, by our tests."], "caution": "Some of these results are doubtful; see the notes after them.", "structure": {"cell": {"a": 8.297, "b": 5.222, "c": 7.535, "beta": 93.66}, "sites": [["Ba", "2a", 0, 0, 0], ["Mg", "2c", 0, 0, 0.5], ["Be", "4i", 0.3655, 0, 0.7133], ["F", "4i", 0.225, 0, 0.577], ["F", "4i", 0.3159, 0, 0.9112], ["F", "8j", 0.0294, 0.2561, 0.3073]], "relaxed_in": "r²SCAN", "before_relaxation": {"source": "a calculated one from the Alexandria database", "space_group": "C2/m", "cell": {"a": 8.379, "b": 5.293, "c": 7.65, "beta": 93.51}, "sites": [["Ba", "2a", 0, 0, 0], ["Mg", "2c", 0, 0, 0.5], ["Be", "4i", 0.3649, 0, 0.7136], ["F", "4i", 0.2256, 0, 0.5768], ["F", "4i", 0.314, 0, 0.9099], ["F", "8j", 0.0303, 0.2562, 0.3066]]}}, "values": {"formation_energy_eV_per_atom": -3.78, "energy_above_hull_meV_per_atom": 25, "cohesive_energy_eV_per_atom": 5.31, "band_gap_eV": 7.84, "gap_is_direct": true, "least_direct_gap_eV": 7.84, "density_g_per_cm3": 3.38, "volume_Å3_per_atom": 13.58, "magnetic_order": "none", "dimensions_of_bonding": 3, "is_polar": false, "nearest_neighbours_Å": {"Be–F": 1.5, "Mg–F": 1.92, "Ba–F": 2.67}, "neighbours": {"Ba": "10 F (4 at 2.67, 2 at 2.75 and 4 at 3.08 Å)", "Mg": "6 F (2 at 1.92 and 4 at 2.00 Å) [MgF₆ octahedron, angles 84 to 96°]", "Be": "4 F (1 at 1.50, 2 at 1.56 and 1 at 1.57 Å) [BeF₄ tetrahedron, angles 106 to 114°]", "F1": "1 Be at 1.50 Å and 1 Mg at 1.92 Å", "F2": "1 Be at 1.57 Å and 3 Ba (1 at 2.75 and 2 at 3.08 Å)", "F3": "1 Be at 1.56 Å, 1 Mg at 2.00 Å and 1 Ba at 2.67 Å"}, "shortest_distances_of_other_pairs_Å": {"Mg–Be": 3.3, "Ba–Be": 3.52, "Ba–Mg": 3.77}, "lowest_mixture_of_other_formulas": [{"formula": "BaBeF4", "space_group": "Pnma", "share_of_atoms": 0.5, "formation_energy_eV_per_atom": -3.941, "structure_is_from": "the Materials Project"}, {"formula": "BeF2", "space_group": "P3_121", "share_of_atoms": 0.25, "formation_energy_eV_per_atom": -3.503, "structure_is_from": "the Materials Project"}, {"formula": "MgF2", "space_group": "P4_2/mnm", "share_of_atoms": 0.25, "formation_energy_eV_per_atom": -3.835, "structure_is_from": "the Materials Project"}], "energy_above_that_mixture_meV_per_atom": 25, "lower_form_from_a_second_start": {"space_group": "P-3m1", "cell": {"a": 5.149, "c": 7.164}, "sites": [["Ba", "1a", 0, 0, 0], ["Mg", "1b", 0, 0, 0.5], ["Be", "2d", "1/3", "2/3", 0.2571], ["F", "2d", "1/3", "2/3", 0.0406], ["F", "6i", 0.1695, 0.8305, 0.3246]]}}, "notes_on_the_results": {"notes": ["Through its 10 F, Ba shares edges with 6 Ba, 2 Mg and 4 Be, and corners with 2 Be. Through its 6 F, Mg shares edges with 2 Ba, and corners with 6 Be. Through its 4 F, Be shares edges with 2 Ba, and corners with 1 Ba and 3 Mg.", "Started from a learned potential's guess instead, DFT relaxes the crystal into another form, with space group P-3m1 and 13.71 Å³ per atom, which is 10 meV per atom lower, and which the energy above the hull doesn't count.", "Neighbours in that form: Ba has 12 F (6 at 2.77 and 6 at 2.99 Å). Mg has 6 F at 1.97 Å [MgF₆ octahedron, angles 84 to 96°]. Be has 4 F (3 at 1.54 and 1 at 1.55 Å) [BeF₄ tetrahedron]. F1 has 1 Be at 1.55 Å and 3 Ba at 2.99 Å. F2 has 1 Be at 1.54 Å, 1 Mg at 1.97 Å and 1 Ba at 2.77 Å. The shortest Mg–Be distance is 3.44 Å, Ba–Be 3.50 Å and Ba–Mg 3.58 Å.", "The other values and the later notes are of the crystal, and not of that form.", "No moments survive from a start with parallel spins.", "The band gap is direct, at Γ."]}, "run_times": {"relaxation_and_ground_state": ["The learned potential PET-MAD, first guess at the structure, which DFT may not use (12 atoms): 12 s on 4 vCPUs (Intel Xeon).", "r²SCAN single point, 4 runs (12 atoms): from 10 s (288 k-points) to 14 s (240 k-points) on 4 vCPUs (Intel Xeon), summing to 50 s.", "r²SCAN relaxation, 3 runs (12 atoms): from 12 s (48 k-points, 5 steps) to 18 s (64 k-points, 7 steps) on 4 vCPUs (Intel Xeon), summing to 44 s.", "r²SCAN single point with band energies (12 atoms, 63 k-points, bands at 129 k-points): 8 s on 16 vCPUs (Intel Xeon).", "r²SCAN single point with band energies (12 atoms, 63 k-points, bands at 6 k-points): 7 s on 4 vCPUs (Intel Xeon).", "Together these used 9.7 vCPU-minutes."]}}